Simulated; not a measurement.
{"material": "ZrO2 with Ge on 6.25% of the cation sites, as a (111) film at +3% biaxial strain", "series": ["Fluorite oxides with 2 Ge on cation sites, in a cell of 32 formula units, as a (111) film at +3% strain: the host changes", "ZrO2 with 2 X on cation sites, in a cell of 32 formula units, as a (111) film at +3% strain: the element X changes", "ZrO2 with 2 Ge on cation sites, in a cell of 32 formula units, as a (111) film: the strain changes"], "method": "Plane-wave PAW DFT in our DFT code, with static nuclei, in a neutral periodic cell of 32 formula units, Zr30Ge2O64. Structures were searched with the learned potential PET-MAD, which also proposed the steps, and relaxed on r²SCAN+rVV10's forces at the k-point (¼, ¼, ¼). Values in r²SCAN, PBEsol and LDA are each relaxed again in that functional, on its own lattice, and HSE06's are single points on the r²SCAN+rVV10 structures. Energies, gaps and charges are taken on four k-points that include Γ, after a search for lower electronic states, which also tries spin in the main method, and in the others if the gap is narrow. A gap is between the last filled and the first empty level there, a defect's included. The smooth cutoff is centred at 570 eV, or 510 eV in HSE06. The film is a bulk cell with no surfaces, whose plane is held at this strain from the same composition's stress-free polar phase (positive is tensile). It can stretch and shear out of that plane. The polar phase's long axis is a, its polar and spacer layers alternate along b, and its polar axis is c. Space groups are those of the pure oxides. Each phase was tested for a plateau by relaxing its atoms further, towards 0.001 eV/Å, and then its cell if they moved, and any fall of over 0.5 meV per formula unit was kept. The cations are in one fixed quasi-random arrangement. Coordinations are Hoppe's effective ones, with their weighted bond lengths. The search for the tetragonal phase leans against forms in which Hf and Zr lose their eighth bond, and of two searches for a sevenfold phase, one that keeps it whole is preferred to one that half collapses. Each rival phase is clamped to the same plane, in the lowest of the orientations that fit it best. The polar phase has the film's named orientation, and is listed again in its own lowest one, which is the fair match for its rivals. Lattices are in the first one's axes. The orientations that are tried follow the pure phase's shape and symmetry, so with dopants or vacancies an untried one can lie lower. The other methods keep the main one's orientations, which needn't be their lowest, as the functionals differ in how far they favour a denser one. A phase that wasn't found may last in an orientation that fits less well. Two cells' levels are lined up by the mean electrostatic potential at their O atoms. There is no vibrational, surface or interface energy.", "known_errors": ["The checks against measurements give mean differences, for r²SCAN+rVV10 unless another method is named. Our marks were set beforehand. A value's is in brackets, and changes between compositions or stresses have to be within 50% of their size, with 80% going the right way.", "The polar phase's lattice constants, against measured ones of HfO2 with Ce, Y or Zr and of ZrO2: 0.6% off on 16 values (mark 1%). This met our marks.", "The HSE06 gap, against a film of Hf0.5Zr0.5O2: 6% too high on 1 value (mark 10%). This met our marks.", "The tetragonal phase's energy over the monoclinic's at 0 K, against the heats of that change in hot HfO2 and ZrO2: 28% too high on 2 values (mark 30%); the change is 98% off. This missed our marks.", "Whether the dopants with which one lab found a high remanent polarisation (Y, La, Sr, Ba, Nd, Sm and Er) favour polar over monoclinic HfO2, at 6.25%, more than those with a low one (Al, Ga, In, Mg, Co and Ni): 42 of 42 pairs go the right way. This met our marks. The order within either group wasn't tested.", "Which way HfO2's phases move with more Y, Sr, Ba, Mg or Ce, against experiment: 5 of 6 go the right way. This met our marks. The wrong one is Mg's.", "Other dopants weren't checked, nor the effects of vacancies or strain.", "VASP's r²SCAN+rVV10 differs by 6% on 23 energies (of 36 meV per formula unit on average).", "In undoped crystals, on 33 energies (of 47 meV per formula unit on average), the differences from the RPA are 6% for r²SCAN+rVV10, 33% for r²SCAN, 13% for PBEsol, 35% for LDA and 50% for HSE06.", "A doped cell's stress-free phases are searched twice, the second time harder. So a lower form may remain.", "Another quasi-random arrangement of the dopants changed 84 energies between phases by 24% on average, and 28 meV per formula unit at most."], "doubts": ["Some of these results are doubtful; see the notes after them."], "energy_over_the_monoclinic_phase_meV_per_formula_unit": {"antipolar orthorhombic (Pbca)": {"r²SCAN+rVV10": 82.7, "r²SCAN": 94.4, "PBEsol": 88.8, "LDA": 79.1, "HSE06": 98.2, "methods_agree_on_the_sign": "yes"}, "tetragonal (P4₂/nmc)": {"r²SCAN+rVV10": -9.5, "r²SCAN": -4.6, "PBEsol": 5.0, "LDA": -4.3, "HSE06": -5.0, "methods_agree_on_the_sign": "no"}}, "lowest_of_these": {"r²SCAN+rVV10": "tetragonal", "r²SCAN": "tetragonal", "PBEsol": "monoclinic", "LDA": "tetragonal", "HSE06": "tetragonal"}, "phases": {"polar orthorhombic (Pca2₁)": {"search": "PET-MAD relaxed 17 starts, of which 5 kept this phase, and r²SCAN+rVV10 refined 1.", "not_found": "In r²SCAN+rVV10 it distorted past our own limits for counting it as that phase, or changed its variant. It ended 0.33 Å rms from the pure polar phase, with 6 atoms over 0.7 Å from its sites, and 42% of the way to the monoclinic phase. That end lies at +9.7 meV per formula unit from the monoclinic phase."}, "monoclinic (P2₁/c)": {"search": "PET-MAD relaxed 18 starts, of which 18 kept this phase, and r²SCAN+rVV10 refined 3.", "r²SCAN+rVV10": {"a_b_c_A": [5.19, 5.324, 4.993], "angles_deg": [91.0, 95.7, 91.5], "volume_per_cation_site_A3": 34.31, "by_element": {"Ge": {"coordination": 5.7, "bond_A": 1.938, "bader_charge_e": 2.5}, "Zr": {"coordination": 6.6, "bond_A": 2.139, "bader_charge_e": 2.68}, "O": {"coordination": 3.3, "bond_A": 2.121, "bader_charge_e": -1.33}}, "mean_stress_in_the_plane_GPa": 1.3}, "r²SCAN": {"a_b_c_A": [5.218, 5.33, 5.007], "angles_deg": [91.1, 95.6, 91.5]}, "PBEsol": {"a_b_c_A": [5.176, 5.318, 4.979], "angles_deg": [91.0, 95.7, 91.4]}, "LDA": {"a_b_c_A": [5.122, 5.287, 4.941], "angles_deg": [91.0, 95.8, 91.4]}, "gap_eV": {"r²SCAN+rVV10": 3.93, "r²SCAN": 3.95, "PBEsol": 3.35, "LDA": 3.37, "HSE06": 5.04}}, "antipolar orthorhombic (Pbca)": {"search": "PET-MAD relaxed 22 starts, of which 22 kept this phase, and r²SCAN+rVV10 refined 4.", "r²SCAN+rVV10": {"a_b_c_A": [5.191, 5.095, 5.269], "angles_deg": [90.5, 92.4, 94.1], "volume_per_cation_site_A3": 34.72, "by_element": {"Ge": {"coordination": 4.8, "bond_A": 1.881, "bader_charge_e": 2.47}, "Zr": {"coordination": 6.6, "bond_A": 2.161, "bader_charge_e": 2.69}, "O": {"coordination": 3.2, "bond_A": 2.135, "bader_charge_e": -1.34}}, "mean_stress_in_the_plane_GPa": 9.7}, "r²SCAN": {"a_b_c_A": [5.206, 5.108, 5.284], "angles_deg": [90.5, 92.5, 94.2]}, "PBEsol": {"a_b_c_A": [5.176, 5.086, 5.257], "angles_deg": [90.5, 92.4, 94.1]}, "LDA": {"a_b_c_A": [5.131, 5.054, 5.207], "angles_deg": [90.6, 92.5, 94.0]}, "gap_eV": {"r²SCAN+rVV10": 3.79, "r²SCAN": 3.8, "PBEsol": 3.22, "LDA": 3.19, "HSE06": 4.93}}, "tetragonal (P4₂/nmc)": {"search": "PET-MAD relaxed 19 starts, of which 19 kept this phase, and r²SCAN+rVV10 refined 3.", "r²SCAN+rVV10": {"a_b_c_A": [5.273, 5.106, 5.144], "angles_deg": [91.8, 92.9, 93.0], "volume_per_cation_site_A3": 34.51, "by_element": {"Ge": {"coordination": 4.0, "bond_A": 1.798, "bader_charge_e": 2.48}, "Zr": {"coordination": 6.3, "bond_A": 2.14, "bader_charge_e": 2.69}, "O": {"coordination": 2.9, "bond_A": 2.103, "bader_charge_e": -1.34}}, "mean_stress_in_the_plane_GPa": 5.1, "rms_shift_from_the_pure_phase_A": 0.24, "share_of_Hf_and_Zr_with_eight_bonds_of_those_that_vacancies_allow": 0.4}, "r²SCAN": {"a_b_c_A": [5.29, 5.117, 5.158], "angles_deg": [91.8, 93.0, 93.1]}, "PBEsol": {"a_b_c_A": [5.251, 5.093, 5.136], "angles_deg": [91.9, 92.9, 93.1]}, "LDA": {"a_b_c_A": [5.198, 5.058, 5.094], "angles_deg": [91.9, 93.0, 93.2]}, "gap_eV": {"r²SCAN+rVV10": 4.59, "r²SCAN": 4.6, "PBEsol": 4.05, "LDA": 4.06, "HSE06": 5.74}}, "best-oriented polar": {"search": "PET-MAD relaxed 19 starts, of which 6 kept this phase, and r²SCAN+rVV10 refined 1.", "not_found": "In r²SCAN+rVV10 it distorted past our own limits for counting it as that phase. It ended 0.33 Å rms from the pure polar phase, with 6 atoms over 0.7 Å from its sites, and 42% of the way to the monoclinic phase. That end lies at +9.7 meV per formula unit from the monoclinic phase."}, "non-polar orthorhombic (Pbcn)": {"not_found": "It wasn't found without stress, so it wasn't tried as a film."}}, "r²SCAN+rVV10_structure_of_the_polar_start's_end": {"cell_A": [[10.649, -0.102, -0.296], [-0.26, 10.285, -0.296], [-0.26, -0.102, 10.146]], "fractional_positions": {"Ge": "0.0241 0.0011 0.0082; 0.2241 0.4820 0.2645", "Zr": "0.0270 0.0179 0.5126; 0.9843 0.2326 0.2430; 0.9876 0.2660 0.7762; 0.0264 0.5172 0.0120; 0.0092 0.5104 0.4908; 0.9880 0.7735 0.2786; 0.9804 0.7424 0.7516; 0.2316 0.0091 0.2492; 0.2329 0.9804 0.7756; 0.2540 0.2465 0.0033; 0.2737 0.2381 0.5090; 0.2260 0.5097 0.7429; 0.2764 0.7339 0.0107; 0.2562 0.7330 0.4879; 0.5051 0.0159 0.9957; 0.5209 0.0154 0.5123; 0.4835 0.2445 0.2566; 0.4859 0.2738 0.7772; 0.5276 0.5181 0.0085; 0.5071 0.5095 0.4905; 0.4904 0.7676 0.2746; 0.4777 0.7387 0.7480; 0.7239 0.0075 0.2447; 0.7344 0.9844 0.7723; 0.7573 0.2417 0.9863; 0.7742 0.2362 0.5047; 0.7407 0.4785 0.2680; 0.7294 0.5122 0.7426; 0.7749 0.7433 0.0080; 0.7567 0.7409 0.4933", "O": "0.1368 0.1410 0.1283; 0.1160 0.1442 0.3802; 0.1840 0.1076 0.6266; 0.0894 0.1215 0.8856; 0.0689 0.4031 0.1803; 0.1817 0.4081 0.4227; 0.0646 0.4046 0.6557; 0.1548 0.3823 0.8976; 0.1998 0.5871 0.1195; 0.1069 0.6328 0.3630; 0.1297 0.6450 0.6224; 0.1156 0.6421 0.8803; 0.0561 0.9171 0.1655; 0.1547 0.8864 0.4014; 0.0621 0.9029 0.6799; 0.1683 0.9021 0.9474; 0.3821 0.1139 0.1265; 0.3622 0.0983 0.3823; 0.4330 0.1460 0.6229; 0.3505 0.1218 0.8758; 0.3105 0.3509 0.1863; 0.4257 0.3392 0.4245; 0.3157 0.3510 0.6825; 0.4138 0.3568 0.9445; 0.4436 0.6589 0.1075; 0.3507 0.5964 0.3540; 0.3779 0.6070 0.6131; 0.3629 0.6061 0.8708; 0.3109 0.8440 0.1862; 0.4151 0.8426 0.4403; 0.3091 0.8382 0.6680; 0.4059 0.8592 0.9069; 0.6380 0.1427 0.1205; 0.6123 0.1397 0.3752; 0.6865 0.0978 0.6108; 0.6000 0.1335 0.8676; 0.5660 0.4014 0.1778; 0.6725 0.3991 0.4328; 0.5602 0.4139 0.6655; 0.6557 0.3897 0.8991; 0.6950 0.5986 0.1121; 0.6081 0.6312 0.3653; 0.6304 0.6441 0.6195; 0.6132 0.6462 0.8750; 0.5542 0.9138 0.1667; 0.6543 0.8866 0.4015; 0.5609 0.9010 0.6801; 0.6691 0.9035 0.9407; 0.8980 0.1036 0.0930; 0.8633 0.1088 0.3617; 0.9343 0.1530 0.6077; 0.8416 0.1397 0.8433; 0.8203 0.3337 0.1659; 0.9136 0.3563 0.4026; 0.8150 0.3530 0.6752; 0.9131 0.3660 0.9322; 0.9436 0.6563 0.1137; 0.8607 0.6192 0.3670; 0.8814 0.6079 0.6182; 0.8624 0.6207 0.8723; 0.8113 0.8457 0.1873; 0.9129 0.8583 0.4422; 0.8129 0.8360 0.6755; 0.9181 0.8806 0.9158"}}, "notes_on_the_results": {"doubts": ["The cell that is listed as tetragonal is so only on average. It has distorted with the cell's own period, and only 40% of the Hf and Zr that could have eight bonds keep them. An undistorted tetragonal phase would lie higher."]}, "run_times": ["one phase's search with PET-MAD, and its r²SCAN+rVV10 relaxations in our DFT code, 5 runs (96 atoms): 198 to 346 s each on 4 vCPUs (AMD EPYC).", "one phase's search with PET-MAD, and its r²SCAN+rVV10 relaxations in our DFT code, 5 runs (96 atoms): 180 to 361 s each on 8 vCPUs (AMD EPYC).", "tighter r²SCAN+rVV10 relaxations of the phases in our DFT code, 4 runs (96 atoms): 68 to 107 s each on 8 vCPUs (AMD EPYC 9755, Intel Xeon).", "one phase's r²SCAN+rVV10 relaxations in our DFT code as a clamped film, with starts and steps from PET-MAD, 5 runs (96 atoms): 255 to 548 s each on 8 vCPUs (AMD EPYC).", "r²SCAN+rVV10 single points in our DFT code, with a search for lower electronic states and Bader charges (96 atoms): 643 s on 8 vCPUs (Intel Xeon).", "the phases, bands and saddle relaxed again in r²SCAN, in our DFT code, with steps from PET-MAD (96 atoms): 186 s on 8 vCPUs (AMD EPYC).", "tighter r²SCAN relaxations of the phases in our DFT code (96 atoms): 171 s on 8 vCPUs (Intel Xeon).", "r²SCAN single points in our DFT code, with a search for lower electronic states (96 atoms): 184 s on 8 vCPUs (Intel Xeon).", "the phases, bands and saddle relaxed again in PBEsol, in our DFT code, with steps from PET-MAD (96 atoms): 120 s on 8 vCPUs (Intel Xeon).", "tighter PBEsol relaxations of the phases in our DFT code (96 atoms): 381 s on 8 vCPUs (Intel Xeon).", "PBEsol single points in our DFT code, with a search for lower electronic states (96 atoms): 67 s on 8 vCPUs (Intel Xeon).", "the phases, bands and saddle relaxed again in LDA, in our DFT code, with steps from PET-MAD (96 atoms): 164 s on 8 vCPUs (Intel Xeon).", "tighter LDA relaxations of the phases in our DFT code (96 atoms): 270 s on 8 vCPUs (Intel Xeon).", "LDA single points in our DFT code, with a search for lower electronic states (96 atoms): 51 s on 8 vCPUs (AMD EPYC).", "HSE06 single points in our DFT code, with a search for lower electronic states (96 atoms): 1,451 s on 16 vCPUs (AMD EPYC 9755)."]}